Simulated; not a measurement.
{"series": "5 layers of BN", "what_changes": "the stacking", "about": "These values are gathered from the members' own records, and the series may have further members that aren't given here. A pair of members is compared in the methods that have both. The methods disagree on it if two put it in opposite orders, each by more than any stated margin, and it's otherwise too close to tell if one is within that margin. Signs are counted likewise. A percentage is null where the mean size is within the margin. Agreement between methods doesn't show that they're right.", "quantities": [{"quantity": "the potential's step, in mV", "methods_and_checks": ["Plane-wave PAW DFT in VASP, for free-standing layers with static nuclei, each in its method's own structure. Any values in HSE06 or the RPA are instead single points on the r²SCAN+rVV10 structures. Each layer's type of structure is assumed, and it may never have been made in that form. A stacking's letters are its planes' sites from the bottom, with capitals for the anions and a space between layers. A step is the electrostatic potential in the vacuum above less that below. r²SCAN+rVV10's steps are 10% off measured ones in bilayers and 20% in thicker stacks, for BN and dichalcogenides. It puts MoS₂'s above those of WS₂, MoSe₂ and WSe₂, where the one study of all four puts it lowest. Binding energies and gaps weren't checked against measurements. "], "members": [{"member": "Ab Ba Ab Ba Ab", "r²SCAN+rVV10": 0.0, "LDA": 0.0, "HSE06-D3(BJ)": 0.0}, {"member": "Ab Ba Ac Ba Ab", "r²SCAN+rVV10": 0.0, "LDA": 0.0, "HSE06-D3(BJ)": 0.0}, {"member": "Ab Ba Ac Ca Ac", "r²SCAN+rVV10": 125.2, "LDA": 150.5, "HSE06-D3(BJ)": 118.7}, {"member": "Ab Ba Ac Cb Bc", "r²SCAN+rVV10": 249.3, "LDA": 297.7, "HSE06-D3(BJ)": 236.5}, {"member": "Ab Ba Cb Ba Ab", "r²SCAN+rVV10": 0.0, "LDA": 0.0, "HSE06-D3(BJ)": 0.0}, {"member": "Ab Ba Cb Bc Cb", "r²SCAN+rVV10": -125.2, "LDA": -150.1, "HSE06-D3(BJ)": -118.7}, {"member": "Ab Bc Ab Ba Ab", "r²SCAN+rVV10": -5.1, "LDA": 0.3, "HSE06-D3(BJ)": -5.2}, {"member": "Ab Bc Ab Ba Ac", "r²SCAN+rVV10": 115.5, "LDA": 151.7, "HSE06-D3(BJ)": 109.5}, {"member": "Ab Bc Ab Ba Cb", "r²SCAN+rVV10": -125.3, "LDA": -150.2, "HSE06-D3(BJ)": -118.9}, {"member": "Ab Bc Ab Bc Ab", "r²SCAN+rVV10": 0.0, "LDA": 0.0, "HSE06-D3(BJ)": 0.0}, {"member": "Ab Bc Ab Bc Ca", "r²SCAN+rVV10": 239.7, "LDA": 298.8, "HSE06-D3(BJ)": 227.4}, {"member": "Ab Bc Ab Bc Cb", "r²SCAN+rVV10": 120.1, "LDA": 150.1, "HSE06-D3(BJ)": 113.6}, {"member": "Ab Bc Ab Ca Ab", "r²SCAN+rVV10": -8.9, "LDA": 3.6, "HSE06-D3(BJ)": -8.8}, {"member": "Ab Bc Ab Ca Ac", "r²SCAN+rVV10": -129.2, "LDA": -147.4, "HSE06-D3(BJ)": -122.8}, {"member": "Ab Bc Ca Ab Ba", "r²SCAN+rVV10": 368.5, "LDA": 445.6, "HSE06-D3(BJ)": 349.2}, {"member": "Ab Bc Ca Ab Bc", "r²SCAN+rVV10": 488.2, "LDA": 594.2, "HSE06-D3(BJ)": 463.4}, {"member": "Ab Bc Ca Ab Ca", "r²SCAN+rVV10": 248.5, "LDA": 295.3, "HSE06-D3(BJ)": 235.6}, {"member": "Ab Bc Ca Ac Ba", "r²SCAN+rVV10": 124.1, "LDA": 147.5, "HSE06-D3(BJ)": 117.6}, {"member": "Ab Bc Ca Ac Ca", "r²SCAN+rVV10": 244.1, "LDA": 297.7, "HSE06-D3(BJ)": 231.2}, {"member": "Ab Bc Ca Ac Cb", "r²SCAN+rVV10": 364.9, "LDA": 449.7, "HSE06-D3(BJ)": 346.4}, {"member": "Ab Bc Ca Bc Ab", "r²SCAN+rVV10": 0.0, "LDA": 0.0, "HSE06-D3(BJ)": 0.0}, {"member": "Ab Bc Ca Bc Ca", "r²SCAN+rVV10": 239.8, "LDA": 298.9, "HSE06-D3(BJ)": 227.5}, {"member": "Ab Bc Ca Bc Cb", "r²SCAN+rVV10": 119.4, "LDA": 147.7, "HSE06-D3(BJ)": 112.8}, {"member": "Ab Bc Cb Ac Ca", "r²SCAN+rVV10": -5.2, "LDA": 0.2, "HSE06-D3(BJ)": -5.2}, {"member": "Ab Bc Cb Ac Cb", "r²SCAN+rVV10": 115.5, "LDA": 151.5, "HSE06-D3(BJ)": 109.2}, {"member": "Ab Bc Cb Ba Ab", "r²SCAN+rVV10": 245.4, "LDA": 299.9, "HSE06-D3(BJ)": 232.5}, {"member": "Ab Bc Cb Ba Ac", "r²SCAN+rVV10": 364.8, "LDA": 448.8, "HSE06-D3(BJ)": 346.3}, {"member": "Ab Bc Cb Bc Ab", "r²SCAN+rVV10": 0.0, "LDA": 0.0, "HSE06-D3(BJ)": 0.0}, {"member": "Ab Bc Cb Bc Ca", "r²SCAN+rVV10": 240.7, "LDA": 301.1, "HSE06-D3(BJ)": 228.4}, {"member": "Ab Bc Cb Bc Cb", "r²SCAN+rVV10": 120.2, "LDA": 150.1, "HSE06-D3(BJ)": 113.8}, {"member": "Ab Ca Ab Ba Ab", "r²SCAN+rVV10": 4.6, "LDA": -1.2, "HSE06-D3(BJ)": 4.5}, {"member": "Ab Ca Ab Ba Ac", "r²SCAN+rVV10": 125.2, "LDA": 150.2, "HSE06-D3(BJ)": 118.8}, {"member": "Ab Ca Ab Bc Ca", "r²SCAN+rVV10": 248.7, "LDA": 295.2, "HSE06-D3(BJ)": 236.0}, {"member": "Ab Ca Ab Bc Cb", "r²SCAN+rVV10": 128.6, "LDA": 146.2, "HSE06-D3(BJ)": 122.1}, {"member": "Ab Ca Ab Ca Ab", "r²SCAN+rVV10": 0.0, "LDA": 0.0, "HSE06-D3(BJ)": 0.0}, {"member": "Ab Ca Ab Ca Ac", "r²SCAN+rVV10": -120.5, "LDA": -151.4, "HSE06-D3(BJ)": -114.2}, {"member": "Ab Ca Ac Ba Ab", "r²SCAN+rVV10": -245.9, "LDA": -301.7, "HSE06-D3(BJ)": -233.2}, {"member": "Ab Ca Ac Ca Ab", "r²SCAN+rVV10": 0.0, "LDA": 0.0, "HSE06-D3(BJ)": 0.0}, {"member": "Ab Ca Ac Ca Ac", "r²SCAN+rVV10": -120.8, "LDA": -151.0, "HSE06-D3(BJ)": -114.5}, {"member": "Ab Ca Ac Cb Bc", "r²SCAN+rVV10": 4.7, "LDA": -1.0, "HSE06-D3(BJ)": 4.6}, {"member": "Ab Ca Bc Ab Ba", "r²SCAN+rVV10": -368.9, "LDA": -446.8, "HSE06-D3(BJ)": -349.9}, {"member": "Ab Ca Bc Ca Ab", "r²SCAN+rVV10": 0.0, "LDA": 0.0, "HSE06-D3(BJ)": 0.0}, {"member": "Ab Ca Bc Ca Ac", "r²SCAN+rVV10": -119.7, "LDA": -149.3, "HSE06-D3(BJ)": -113.4}, {"member": "Ab Ca Bc Cb Ba", "r²SCAN+rVV10": -124.2, "LDA": -147.6, "HSE06-D3(BJ)": -117.8}, {"member": "Ab Ca Bc Cb Bc", "r²SCAN+rVV10": -244.8, "LDA": -298.7, "HSE06-D3(BJ)": -232.1}], "agreement": {"margin": 2.0, "all methods": {"on_each_member's_sign": {"agree": 31, "disagree": 1, "too_close_to_tell": 13}, "on_each_pair's_order": {"agree": 812, "disagree": 46, "too_close_to_tell": 132}}, "LDA against r²SCAN+rVV10": {"on_each_member's_sign": {"agree": 31, "disagree": 1, "too_close_to_tell": 13}, "on_each_pair's_order": {"agree": 812, "disagree": 46, "too_close_to_tell": 132}, "mean_difference": 15.0, "mean_absolute_difference_as_percent_of_the_mean_size": 22.5, "mean_absolute_difference_in_changes_between_members_as_percent_of_their_mean_size": 22.3}, "HSE06-D3(BJ) against r²SCAN+rVV10": {"on_each_member's_sign": {"agree": 36, "disagree": 0, "too_close_to_tell": 9}, "on_each_pair's_order": {"agree": 930, "disagree": 0, "too_close_to_tell": 60}, "mean_difference": -3.36, "mean_absolute_difference_as_percent_of_the_mean_size": 5.2, "mean_absolute_difference_in_changes_between_members_as_percent_of_their_mean_size": 5.1}}}, {"quantity": "the binding energy per interface, in meV/Å²"}, {"quantity": "the gap, in eV", "methods_and_checks": ["Plane-wave PAW DFT in VASP, for free-standing layers with static nuclei, each in its method's own structure. Any values in HSE06 or the RPA are instead single points on the r²SCAN+rVV10 structures. Each layer's type of structure is assumed, and it may never have been made in that form. A stacking's letters are its planes' sites from the bottom, with capitals for the anions and a space between layers. A step is the electrostatic potential in the vacuum above less that below. r²SCAN+rVV10's steps are 10% off measured ones in bilayers and 20% in thicker stacks, for BN and dichalcogenides. It puts MoS₂'s above those of WS₂, MoSe₂ and WSe₂, where the one study of all four puts it lowest. Binding energies and gaps weren't checked against measurements. "], "members": [{"member": "Ab Ba Ab Ba Ab", "r²SCAN+rVV10": 4.856, "LDA": 4.081, "HSE06": 5.583}, {"member": "Ab Ba Ac Ba Ab", "r²SCAN+rVV10": 4.904, "LDA": 4.161, "HSE06": 5.642}, {"member": "Ab Ba Ac Ca Ac", "r²SCAN+rVV10": 4.736, "LDA": 3.958, "HSE06": 5.472}, {"member": "Ab Ba Ac Cb Bc", "r²SCAN+rVV10": 4.655, "LDA": 3.869, "HSE06": 5.398}, {"member": "Ab Ba Cb Ba Ab", "r²SCAN+rVV10": 4.809, "LDA": 4.045, "HSE06": 5.542}, {"member": "Ab Ba Cb Bc Cb", "r²SCAN+rVV10": 4.79, "LDA": 4.016, "HSE06": 5.525}, {"member": "Ab Bc Ab Ba Ab", "r²SCAN+rVV10": 4.888, "LDA": 4.13, "HSE06": 5.621}, {"member": "Ab Bc Ab Ba Ac", "r²SCAN+rVV10": 4.903, "LDA": 4.156, "HSE06": 5.637}, {"member": "Ab Bc Ab Ba Cb", "r²SCAN+rVV10": 4.752, "LDA": 3.986, "HSE06": 5.493}, {"member": "Ab Bc Ab Bc Ab", "r²SCAN+rVV10": 4.918, "LDA": 4.185, "HSE06": 5.658}, {"member": "Ab Bc Ab Bc Ca", "r²SCAN+rVV10": 4.818, "LDA": 4.056, "HSE06": 5.556}, {"member": "Ab Bc Ab Bc Cb", "r²SCAN+rVV10": 4.811, "LDA": 4.043, "HSE06": 5.545}, {"member": "Ab Bc Ab Ca Ab", "r²SCAN+rVV10": 4.809, "LDA": 4.063, "HSE06": 5.555}, {"member": "Ab Bc Ab Ca Ac", "r²SCAN+rVV10": 4.76, "LDA": 4.006, "HSE06": 5.507}, {"member": "Ab Bc Ca Ab Ba", "r²SCAN+rVV10": 4.529, "LDA": 3.72, "HSE06": 5.277}, {"member": "Ab Bc Ca Ab Bc", "r²SCAN+rVV10": 4.538, "LDA": 3.736, "HSE06": 5.29}, {"member": "Ab Bc Ca Ab Ca", "r²SCAN+rVV10": 4.63, "LDA": 3.856, "HSE06": 5.383}, {"member": "Ab Bc Ca Ac Ba", "r²SCAN+rVV10": 4.595, "LDA": 3.816, "HSE06": 5.342}, {"member": "Ab Bc Ca Ac Ca", "r²SCAN+rVV10": 4.605, "LDA": 3.807, "HSE06": 5.348}, {"member": "Ab Bc Ca Ac Cb", "r²SCAN+rVV10": 4.615, "LDA": 3.826, "HSE06": 5.36}, {"member": "Ab Bc Ca Bc Ab", "r²SCAN+rVV10": 4.74, "LDA": 3.986, "HSE06": 5.488}, {"member": "Ab Bc Ca Bc Ca", "r²SCAN+rVV10": 4.768, "LDA": 4.012, "HSE06": 5.515}, {"member": "Ab Bc Ca Bc Cb", "r²SCAN+rVV10": 4.762, "LDA": 4.002, "HSE06": 5.508}, {"member": "Ab Bc Cb Ac Ca", "r²SCAN+rVV10": 4.727, "LDA": 3.969, "HSE06": 5.467}, {"member": "Ab Bc Cb Ac Cb", "r²SCAN+rVV10": 4.735, "LDA": 3.978, "HSE06": 5.475}, {"member": "Ab Bc Cb Ba Ab", "r²SCAN+rVV10": 4.66, "LDA": 3.869, "HSE06": 5.4}, {"member": "Ab Bc Cb Ba Ac", "r²SCAN+rVV10": 4.668, "LDA": 3.881, "HSE06": 5.41}, {"member": "Ab Bc Cb Bc Ab", "r²SCAN+rVV10": 4.707, "LDA": 3.932, "HSE06": 5.444}, {"member": "Ab Bc Cb Bc Ca", "r²SCAN+rVV10": 4.734, "LDA": 3.954, "HSE06": 5.47}, {"member": "Ab Bc Cb Bc Cb", "r²SCAN+rVV10": 4.727, "LDA": 3.942, "HSE06": 5.462}, {"member": "Ab Ca Ab Ba Ab", "r²SCAN+rVV10": 4.785, "LDA": 4.014, "HSE06": 5.52}, {"member": "Ab Ca Ab Ba Ac", "r²SCAN+rVV10": 4.796, "LDA": 4.035, "HSE06": 5.533}, {"member": "Ab Ca Ab Bc Ca", "r²SCAN+rVV10": 4.712, "LDA": 3.937, "HSE06": 5.457}, {"member": "Ab Ca Ab Bc Cb", "r²SCAN+rVV10": 4.703, "LDA": 3.922, "HSE06": 5.444}, {"member": "Ab Ca Ab Ca Ab", "r²SCAN+rVV10": 4.958, "LDA": 4.227, "HSE06": 5.697}, {"member": "Ab Ca Ab Ca Ac", "r²SCAN+rVV10": 4.911, "LDA": 4.172, "HSE06": 5.65}, {"member": "Ab Ca Ac Ba Ab", "r²SCAN+rVV10": 4.747, "LDA": 3.978, "HSE06": 5.485}, {"member": "Ab Ca Ac Ca Ab", "r²SCAN+rVV10": 4.887, "LDA": 4.125, "HSE06": 5.616}, {"member": "Ab Ca Ac Ca Ac", "r²SCAN+rVV10": 4.867, "LDA": 4.099, "HSE06": 5.595}, {"member": "Ab Ca Ac Cb Bc", "r²SCAN+rVV10": 4.815, "LDA": 4.045, "HSE06": 5.549}, {"member": "Ab Ca Bc Ab Ba", "r²SCAN+rVV10": 4.665, "LDA": 3.884, "HSE06": 5.411}, {"member": "Ab Ca Bc Ca Ab", "r²SCAN+rVV10": 4.82, "LDA": 4.06, "HSE06": 5.559}, {"member": "Ab Ca Bc Ca Ac", "r²SCAN+rVV10": 4.815, "LDA": 4.052, "HSE06": 5.552}, {"member": "Ab Ca Bc Cb Ba", "r²SCAN+rVV10": 4.824, "LDA": 4.058, "HSE06": 5.561}, {"member": "Ab Ca Bc Cb Bc", "r²SCAN+rVV10": 4.798, "LDA": 4.028, "HSE06": 5.535}], "agreement": {"margin": 0.01, "all methods": {"on_each_member's_sign": {"agree": 45, "disagree": 0}, "on_each_pair's_order": {"agree": 904, "disagree": 0, "too_close_to_tell": 86}}, "LDA against r²SCAN+rVV10": {"on_each_member's_sign": {"agree": 45, "disagree": 0}, "on_each_pair's_order": {"agree": 911, "disagree": 0, "too_close_to_tell": 79}, "mean_difference": -0.768, "mean_absolute_difference_as_percent_of_the_mean_size": 16.1, "mean_absolute_difference_in_changes_between_members_as_percent_of_their_mean_size": 16.6}, "HSE06 against r²SCAN+rVV10": {"on_each_member's_sign": {"agree": 45, "disagree": 0}, "on_each_pair's_order": {"agree": 916, "disagree": 0, "too_close_to_tell": 74}, "mean_difference": 0.74, "mean_absolute_difference_as_percent_of_the_mean_size": 15.5, "mean_absolute_difference_in_changes_between_members_as_percent_of_their_mean_size": 5.9}}}]}